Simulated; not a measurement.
{"material": "amorphous As₄₂Sb₆Se₅₂", "nominal_atomic_percent": {"As": 42.0, "Sb": 6.0, "Se": 52.0}, "how_its_cells_were_made": "A learned potential (a NEP) cooled 6 melts of about 100 atoms (starting temperature 1200 K) at 0.7 K/ps, under 0.3 GPa, and another, PET-MAD, annealed them. VASP, in r²SCAN+rVV10 without spin, then relaxed each glass's atoms and volume at 0 K. The melts were cooled under a load, which was chosen to bring six trial glasses near their measured densities. So fast a quench leaves more disorder than a real glass has, and the composition may really crystallise or unmix.", "cells": 6, "density": {"method": "The volume that VASP's r²SCAN+rVV10 gave after the learned potential's quench.", "known_error": "It was about 4% under the measured density in 32 chalcogenide glasses and films.", "g_per_cm3": 4.55}, "thermal_conductivity": {"method": "Calculated by the harmonic theory of Allen and Feldman, in r²SCAN+rVV10 without spin, by our plane-wave PAW DFT code. That relaxed each cell's atoms again at its volume, to 0.003 eV/Å, and found its force constants by perturbation theory, at 300 eV and Γ. They were interpolated to 4×4×4 wavevectors, with the long-ranged forces of the Born charges. Those forces are left out in cell 5, where the filled and empty levels at that k-point, which may be a defect's, lie within 0.5 eV, and the levels there are smeared by 0.05 eV. A mode's diffusivity sums its couplings to the others by the heat flux, and we gave that sum's delta function a Gaussian's standard deviation of 0.38 meV, which is four spacings of the lower half of the modes. The modes have Bose–Einstein statistics, and the structure is frozen at every temperature. Anharmonicity, the long free paths of sound waves, any electrons' heat and a film's interfaces are left out.", "known_error": "It usually reads low, and it failed its check on changes. For about 35 chalcogenide glasses and films at room temperature, it gave a median of about 0.75 of the measured value, and 0.6 to 1.15 for eight in ten. Most bulk selenides read about 0.7, as did Ge₂Sb₂Te₅, the best-measured film, while one laboratory's films and two Te-rich glasses mostly read high. It followed the changes among bulk Ge–Ga–Se glasses, but among like tellurides it did worse than assuming none. Other temperatures are unchecked, and many such glasses soften or crystallise below 600 K.", "numerical_tests": "In tests on about ten chalcogenide cells, another k-point moved the value at 300 K by up to 4%, and the recommended 500 eV by about 1% at most. Leaving out the Born charges' forces lowered it by 2 to 6%. VASP's force constants, with our own sum, gave 7% more in one cell. Twice the atoms moved GeSe₂'s by −1 ± 3%.", "cautions": ["Some of these results are doubtful; see the notes after them."], "at_300_k_w_per_m_k": 0.151, "its_standard_error_over_the_cells": 0.006, "by_cell_at_300_k_w_per_m_k": {"1": 0.133, "2": 0.154, "3": 0.161, "4": 0.156, "5": 0.136, "6": 0.166}, "thermal_diffusivity_at_300_k_mm2_per_s": 0.111, "by_temperature_w_per_m_k": {"100 K": 0.136, "150 K": 0.144, "200 K": 0.148, "250 K": 0.15, "300 K": 0.151, "400 K": 0.152, "500 K": 0.152, "600 K": 0.153}, "notes_on_the_results": {"cautions": ["In cell 2, some interpolated modes away from Γ are imaginary, and are left out."]}}, "minimum_thermal_conductivity": {"method": "Cahill and Pohl's formula, for comparison, with the speeds of sound from Voigt's averages of VASP's r²SCAN+rVV10 elastic constants. For those a learned potential proposed how the ions follow a strain.", "known_error": "It reads high. For about 35 chalcogenides, the value at 300 K was a median 1.3 times the measured one, and 1.1 to 2.1 for eight in ten. Such cells' Young's moduli average about 14% under the measured ones, so the speeds are probably a little low.", "longitudinal_and_transverse_speeds_km_per_s": [2.19, 1.17], "at_300_k_w_per_m_k": 0.26, "at_high_temperature_w_per_m_k": 0.27}, "thermodynamics": {"method": "Our harmonic sums over the same r²SCAN+rVV10 modes of our DFT code, at constant volume.", "known_error": "They weren't checked against measurements. They leave out anharmonicity, expansion, the glass transition and the configurational entropy.", "heat_capacity_j_per_g_k": {"100 K": 0.22, "150 K": 0.261, "200 K": 0.281, "250 K": 0.291, "300 K": 0.297, "400 K": 0.304, "500 K": 0.307, "600 K": 0.308}, "vibrational_entropy_at_300_k_j_per_k_and_mole_of_atoms": 42.1, "zero_point_energy_mev_per_atom": 25.7}, "vibrations": {"method": "Our sums over the same harmonic r²SCAN+rVV10 modes and Allen–Feldman diffusivities of our DFT code, with the cells pooled. A participation ratio is 1 where all atoms share a mode's energy equally.", "known_error": "They weren't checked against measurements. In four cells of various glasses, VASP's wavenumbers agreed within about 5 cm⁻¹ (root mean square). So small a cell describes the lowest band poorly, and overstates a localised mode's participation ratio.", "columns": ["per cent of the modes", "their mean diffusivity in mm²/s", "per cent of the conductivity at 300 K", "their mean participation ratio at Γ", "per cent of the infrared intensity at Γ, by the Born charges of cells 1, 2, 3, 4 and 6"], "by_wavenumber_per_cm": {"0 to 20": [3.1, 0.421, 12.1, 0.43, 0.1], "20 to 40": [9.2, 0.27, 23.4, 0.49, 0.9], "40 to 60": [10.8, 0.202, 20.5, 0.47, 1.9], "60 to 80": [10.8, 0.155, 15.6, 0.45, 2.8], "80 to 100": [9.8, 0.115, 10.5, 0.43, 3.9], "100 to 120": [8.4, 0.081, 6.2, 0.37, 4.3], "120 to 140": [5.5, 0.039, 1.9, 0.23, 2.5], "140 to 160": [1.9, 0.016, 0.3, 0.12, 2.5], "160 to 180": [1.3, 0.012, 0.1, 0.05, 7.4], "180 to 200": [4.2, 0.026, 1.0, 0.11, 19.2], "200 to 220": [7.7, 0.036, 2.4, 0.17, 22.5], "220 to 240": [10.3, 0.031, 2.7, 0.21, 15.4], "240 to 260": [10.0, 0.026, 2.2, 0.19, 9.8], "260 to 280": [6.4, 0.019, 1.0, 0.14, 5.6], "280 to 300": [0.8, 0.006, 0.0, 0.06, 1.3]}}, "dielectric_response": {"method": "Perturbation theory in r²SCAN+rVV10 by our DFT code, on one shifted k-point, with the ions' part from the harmonic modes at Γ. One soft mode can dominate that part in a cell, so these are medians over cells 1, 2, 3, 4 and 6.", "known_error": "These weren't checked against measurements, and defect levels in a quenched cell's gap can inflate them. In 99 chalcogenide cells the electronic constant was a median 6% above that of a method in VASP, and the static one 9%. In cells 2, 3 and 6, the program warned that the k-points may be too few for this response.", "electronic_dielectric_constant": 9.15, "static_dielectric_constant": 13.3, "mean_born_charges_e": {"As": 1.25, "Sb": 2.72, "Se": -1.32}}, "run_times": ["r²SCAN+rVV10 relaxation, perturbation theory with a field and Allen–Feldman sums in our DFT code, 5 runs (100 atoms): 991 to 1,195 s each on 16 vCPUs (AMD EPYC).", "r²SCAN+rVV10 relaxation, perturbation theory and Allen–Feldman sums in our DFT code (100 atoms): 931 s on 16 vCPUs (AMD EPYC)."]}